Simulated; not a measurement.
{"formula": "YBi3O4Cl4", "space_group": "Pmm2", "property": "orbital make-up of the electronic states", "method": {"name": "r²SCAN+rVV10, with Löwdin's projections of the states", "program": "our DFT code", "known_error": "In our tests on 61 crystals, our DFT code and VASP agreed within 0.05 eV on a centre and 1 point on a share nine times in ten, but another choice of orbitals often changes a share by 10 to 60% of itself, and typically moves a centre by 0.1 eV, or by 0.3 for an early metal's d and 0.7 for a metal's p."}, "notes": ["Our DFT code projects the states on free atoms' orbitals, made orthogonal by Löwdin's method, and our own script averages over energy, so counts and shares are approximate.", "A shell's centre is the mean energy of the middle 80% of its filled states, over all its element's atoms, and its marks are the means around their 10% and 90% points. Its count includes its share of the bonds, so a formally empty shell has one too.", "What a shell has below the lowest energy that is counted, as in the 2s bands of N, O and F, is left out, so its count can be short.", "Energies are from the valence-band top, and states are counted down to −12 eV, or −17 for Bi 6s. A shell may have gaps between its marks, so its centre is a mean and needn't be a level. Weight in a distant band can pull a mark far out, and the centre too.", "The shares of the highest filled and the lowest empty state are means over any states that are degenerate with them. Those within 0.3 eV can differ, since a flatter band nearby can outweigh that state.", "The rest of the states lies in shells that aren't named, such as most elements' outer s, or in no orbital, as between the atoms. Most metals' empty p shells aren't projected on, so their neighbours' counts and shares take in part of that weight.", "The d shell of Y is wide enough to take in part of the neighbours' states, so its weight in the filled states can be too high.", "These states are calculated without spin–orbit coupling, which would split Bi 6p.", "The remaining notes are on the crystal's structure and ground state.", "Without spin–orbit coupling, a wide gap in r²SCAN+rVV10 of an oxide of Bi is typically within about 10% of the measured edge of absorption.", "With spin–orbit coupling a gap in r²SCAN+rVV10 is usually too narrow, so it needn't be nearer the real one than the gap without."], "caution": "The crystal's structure or ground state is in some doubt; see the notes after the results.", "structure": {"cell": {"a": 3.849, "b": 7.765, "c": 7.338}, "sites": [["Y", "1a", 0, 0, 0], ["Bi", "1b", 0, 0.5, -0.003], ["Bi", "2h", 0.5, 0.2464, 0.663], ["O", "1c", 0.5, 0, 0.8292], ["O", "1d", 0.5, 0.5, 0.8341], ["O", "2g", 0, 0.2525, 0.834], ["Cl", "1a", 0, 0, 0.4747], ["Cl", "1b", 0, 0.5, 0.4726], ["Cl", "2h", 0.5, 0.2244, 0.1757]], "relaxed_in": "r²SCAN+rVV10", "starting_structure": "a calculated one, made by putting other elements into a structure from the Materials Project or the Crystallography Open Database and relaxing it with the learned potential PET-OMat"}, "values": {"filled_shells": {"Y 4d": {"electrons_per_atom": 1.2, "centre_eV": -2.62, "lower_mark_eV": -4.6, "upper_mark_eV": -1.2}, "Bi 6s": {"electrons_per_atom": 1.8, "centre_eV": -8.03, "lower_mark_eV": -9.8, "upper_mark_eV": -0.8}, "Bi 6p": {"electrons_per_atom": 1.3, "centre_eV": -3.37, "lower_mark_eV": -4.7, "upper_mark_eV": -1.3}, "O 2p": {"electrons_per_atom": 5.0, "centre_eV": -2.44, "lower_mark_eV": -5.5, "upper_mark_eV": -0.8}, "Cl 3p": {"electrons_per_atom": 5.5, "centre_eV": -1.71, "lower_mark_eV": -3.5, "upper_mark_eV": -0.6}}, "shares_within_0.3_eV_of_the_valence_band_top_percent": {"Cl 3p": 45, "O 2p": 34, "Bi 6s": 16, "Bi 6p": 4, "the rest": 1}, "shares_within_0.3_eV_of_the_conduction_band_bottom_percent": {"Bi 6p": 77, "O 2p": 3, "Cl 3p": 2, "Bi 6s": 2, "Y 4d": 2, "the rest": 15}, "shares_of_the_highest_filled_state_percent": {"Cl 3p": 47, "O 2p": 32, "Bi 6s": 17, "Bi 6p": 3, "the rest": 1}, "shares_of_the_lowest_empty_state_percent": {"Bi 6p": 79, "Bi 6s": 2, "Y 4d": 2, "O 2p": 1, "the rest": 16}}, "ground_state": {"method": "r²SCAN+rVV10", "program": "our DFT code", "energy_above_hull_meV_per_atom": 1, "magnetic_order": "none"}, "notes_on_the_results": {"notes": ["The remaining notes are on the crystal's structure and ground state.", "The crystal's strongest bonds, judged by their lengths, formed layers before its relaxation, and now form a three-dimensional network."]}, "run_times": {"this_property": ["Our DFT code, r²SCAN+rVV10 single point with density of states (12 atoms, 112 k-points, 840-point k-mesh for the density of states): 39 s on 16 vCPUs (Intel Xeon)."]}}